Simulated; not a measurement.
{"formula": "IrAs3", "space_group": "Im-3", "property": "the elastic constants, and the bulk, shear and Young's moduli", "method": {"name": "small strains, starting from the crystal as relaxed in vdW-DF2", "program": "VASP 6.6.1", "run_in": "vdW-DF2", "as_run": ["VASP strained the relaxed crystal, in vdW-DF2."], "in_general": "The cell is strained slightly along each independent direction, its atoms are relaxed, and the elastic constants are read from the stresses, in the ground state's own method and magnetic order. The moduli are Hill's means for a dense polycrystal at 0 K. They say how a perfect crystal gives at first, and nothing of when it yields or breaks. Our DFT code, VASP or ABINIT gives the forces and stresses, and our own scripts fit the constants to them. Outside our DFT code they also relax the atoms, and they correct VASP's stress for its cutoff."}, "notes": ["VASP strained the relaxed crystal, in vdW-DF2."], "structure": {"cell": {"a": 8.876}, "sites": [["Ir", "8c", 0.25, 0.25, 0.25], ["As", "24g", 0, 0.1449, 0.3467]], "relaxed_in": "vdW-DF2", "starting_structure": "a measured one from the Crystallography Open Database"}, "values": {"bulk_modulus_in_GPa": 94, "shear_modulus_in_GPa": 68, "Young's_modulus_in_GPa": 165}, "notes_on_the_results": {"notes": ["Elastic constants in GPa (atoms relaxed under strains of about 2%): C₁₁ = 193, C₁₂ = 45.2, C₄₄ = 64.9.", "A polycrystal, by Hill's mean: bulk modulus 94.4 GPa, shear modulus 68.3 GPa, Young's modulus 165 GPa, Poisson's ratio 0.21."]}, "run_times": {"this_calculation": ["The learned potential PET-OMat, finite-difference Hessian to precondition DFT's relaxation, 2 runs (16 atoms): 10 to 12 s each on 4 vCPUs (AMD EPYC).", "VASP, vdW-DF2 relaxation in a fixed cell for the elastic constants, 2 runs (16 atoms, 8×8×8 k-mesh, 3 steps): 18 to 24 min each on 32 vCPUs (AMD EPYC).", "Together these used 23 vCPU-hours."]}}